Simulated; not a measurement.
{"formula": "Mg2CdS3", "space_group": "Fdd2", "property": "point defect", "of": {"defect": "interstitial Mg"}, "method": {"name": "r²SCAN supercell at one k-point, searched from several starting structures in PBEsol, corrected for its size, and set against HSE06's band edges", "program": "VASP 6.6.1, with our DFT code for the band edges and the permittivity, and pydefect 0.10.1 for the correction"}, "notes": ["Charges from +2 to 0 were calculated, in a supercell of 72 atoms whose images lie 11.5 Å apart. There, at one mean-value k-point, away from Γ, VASP relaxed eight defect structures with PBEsol, and then, with r²SCAN, the best at each charge that the defect held. A relaxation stops, often at its first step in the second functional, once it is predicted to gain under 4 meV more in the first or 8 meV in the second, and that gain is counted. One that runs out of steps may have up to 50 meV left. The size correction (after Kumagai and Oba) uses a static permittivity of 7.0 to 7.1 by axis.", "Only its likeliest places were calculated, so a lower one may have been missed. Only the nearest neighbours are listed, so longer bonds may be left out. HSE06 often makes so wide a gap too narrow, by a few tenths of an eV or, in the widest, by over 2 eV, so levels may lie further from one edge or both than is given, and one just inside the true gap may be missed. The edges' error also passes into the formation energies of charged states, and of those with a shallow or localised carrier.", "The remaining notes are on the crystal's structure and ground state.", "The gap in r²SCAN is typically 20 to 30% too narrow, by our tests."], "caution": "Some of these results are doubtful; see the notes after them.", "structure": {"cell": {"a": 8.102, "b": 24.308, "c": 11.464}, "sites": [["Mg", "8a", 0, 0, 0], ["Mg", "8a", 0, 0, 0.4994], ["Mg", "16b", 0.0008, 0.166, 0.4989], ["Cd", "16b", 0.0007, 0.3319, 0.4992], ["S", "16b", 0.0003, 0.2464, 0.3703], ["S", "16b", 0.0077, 0.0814, 0.8751], ["S", "16b", 0.0073, 0.4171, 0.8775]], "relaxed_in": "r²SCAN", "starting_structure": "a calculated one from the Alexandria database"}, "values": {"host_band_gap_eV": 3.57, "stable_charges": [2, 1], "further_charges_may_be_stable": true, "transition_levels": [{"charges": "+2/+1", "above_valence_band_eV": null, "below_conduction_band_eV": null}], "formation_energy_with_fermi_level_at_valence_band_top_eV": {"+2": -2.4, "+1": null}, "formation_energy_with_fermi_level_in_mid_gap_eV": 1.17, "growth_for_these_energies": {"favours_the_defect": "most", "chemical_potentials_from_elements_at_0_K_eV": {"Mg": -1.74}, "in_equilibrium_with": ["the phases into which the crystal would decompose, in its place", "elemental Cd", "solid CdS from the Materials Project", "solid MgS from the Materials Project"]}, "opposite_growth": {"chemical_potentials_from_elements_at_0_K_eV": {"Mg": -3.35}, "in_equilibrium_with": ["the phases into which the crystal would decompose, in its place", "elemental S", "solid MgS from the Materials Project"], "adds_to_formation_energy_eV": 1.62}, "unpaired_electrons": {"+2": 0, "+1": 1}}, "ground_state": {"method": "r²SCAN", "program": "our DFT code", "energy_above_hull_meV_per_atom": 21, "magnetic_order": "none"}, "notes_on_the_results": {"notes": ["Aligned by the mean electrostatic potential, HSE06's valence-band top lies 0.42 eV below r²SCAN's, and its conduction-band bottom 0.08 eV above r²SCAN's, whose gap is 3.07 eV with the supercell's settings. Unless it is said below, a deep level stays put while those edges move, so its depth changes by that edge's shift.", "It isn't known whether the defect can turn negative.", "At a charge of +2, it has 4 S at 2.39 to 2.42 Å. At a charge of +1 the defect has the localised electron. 38% of its orbital is on one Cd, with 50% in all on four S nearby. The Cd's 4 bonds to S, of 2.48 to 2.70 Å, lengthen by between 0.07 and 0.41 Å.", "At a charge of 0 it or the atoms near it can rearrange, but the best such structure that was found misses being stable by 0.11 eV where it comes nearest: it has 4 S at 2.47 to 2.68 Å and 1 Cd at 2.62 Å, and one Cd atom has moved 0.8 Å off its site.", "These energies put the crystal 21 meV per atom above its competing phases of other formulas, which is within the functional's error, so it is taken as level with them, which narrows the chemical potentials' range or fixes them. From its element at 0 K, whatever else that would form, it costs 1.73 eV less.", "The following capture's numbers are only for information, and aren't settled, since the energy of one of its two charges isn't. At a charge of +1 the defect can capture a hole from the valence-band top, which frees 2.64 eV. The atoms then move, by 4.7 amu^½ Å in mass-weighted distance, and give 1.16 eV to phonons, so the emission peaks at 1.48 eV. Of that relaxation, 0.14 eV is the correction for the cell's size, mostly for the ions' polarisation beyond it. The motion and its forces are only those within the cell. By the forces that set off that motion, the phonons' mean energy is 27 meV, and so the Huang–Rhys factor is 43. That makes the band 0.42 eV wide at half its height in the cold, and 0.60 eV at 300 K. The two states' parabolas cross 0.47 eV up, which is the classical barrier to capture without light. Any error in HSE06's gap passes into these energies.", "These further numbers aren't settled. By r²SCAN's own states, at +2, +1 and 0, without the trapped one, the metastable (+1/0) lies 0.45 eV below the conduction-band bottom, and (+2/0) lies 0.45 eV below the conduction-band bottom.", "At a charge of +1 the electron is loosely trapped. In our tests such ones came out up to 1.1 eV deeper than in HSE06, so that charge's energy and levels aren't settled. Whether a charge more negative than +1 is stable isn't known, since that turns on an energy that this method can't give.", "These numbers aren't settled, and are only for information. With the Fermi level at the valence-band top, the formation energy came out at 0.24 eV at a charge of +1 and 3.74 eV or less at 0. A bound isn't a run's energy, but that of the next charge with a weakly bound carrier added. A localised carrier's energy is from an orbital of the distorted cell without it, and moves with its band edge from r²SCAN to HSE06. Counted from the valence-band top, the runs put the level (+2/+1) at 2.64 eV.", "With the Fermi level less than 1.20 eV above the valence-band top its energy is below zero, so it would form until it had pushed the Fermi level back."], "on_the_method": {"known_error": "This sort of defect wasn't checked systematically, but donors' levels deeper than 0.1 eV were 0.4 eV from measured ones on average, and anion vacancies' 0.6 eV; formation energies were 0.5 eV off for Schottky and Frenkel pairs, nearly all in halides, and a like calculation of neutral oxygen vacancies was 0.8 eV off."}}, "run_times": {"this_property": ["Our DFT code, r²SCAN single point (24 atoms, 25 k-points): 18 s on 4 vCPUs (Intel Xeon 6975P-C).", "Our DFT code, HSE06 single point (24 atoms, 15 k-points): 1.9 min on 16 vCPUs (Intel Xeon).", "Our DFT code, r²SCAN single point with band energies (24 atoms, 32 k-points, bands at 4 k-points): 29 s on 4 vCPUs (Intel Xeon 6975P-C).", "Our DFT code, r²SCAN DFPT Γ-point phonons, permittivity and Born charges with their ground state (24 atoms, 25 k-points, further k-points of its own for the field's response): 98 s on 16 vCPUs (AMD EPYC).", "pydefect, finite-size charge corrections, 11 runs: 2 to 5 s each on 4 vCPUs, summing to 34 s.", "Its runs, timed or not, include those on the perfect crystal, and any on an element, but not those behind its hull of competing phases."]}}